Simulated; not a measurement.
{"formula": "GaVO4", "space_group": "Cmcm", "property": "point defect", "of": {"defect": "Si on Ga's site"}, "method": {"name": "HSE06 supercell at one k-point, with the atoms held where r²SCAN left them after a search in PBEsol, and corrected for its size", "program": "VASP 6.6.1, with our DFT code for the band gap and the permittivities, and pydefect 0.10.1 for the correction", "known_error": "Twenty donors' levels were 0.13 eV from measured ones on average, but the eight deeper than 0.1 eV were 0.3 off and the worst 1.2."}, "notes": ["Charges from +1 to −1 were calculated, in a supercell of 96 atoms whose images lie 11.2 Å apart. There, at one mean-value k-point, away from Γ, VASP relaxed eight defect structures with PBEsol, and then, with r²SCAN, the best at each charge that the defect held. A relaxation stops, often at its first step in the second functional, once it is predicted to gain under 4 meV more in the first or 8 meV in the second, and that gain is counted. One that runs out of steps may have up to 50 meV left. The size correction (after Kumagai and Oba) uses a static permittivity of 8.9 to 12.8 by axis.", "Only the nearest neighbours are listed, so longer bonds may be left out.", "In such a compound of V, HSE06's gap may be too wide as well as too narrow, and the levels' depths err with it.", "The remaining notes are on the crystal's structure and ground state.", "In our tests on thirteen oxides of pentavalent V, the gap in r²SCAN was from 13% narrower than the measured one to 30% wider, and more often wider."], "caution": "Some of these results are doubtful; see the notes after them.", "structure": {"cell": {"a": 5.576, "b": 8.194, "c": 6.017}, "sites": [["Ga", "4a", 0, 0, 0], ["V", "4c", 0, 0.3579, 0.25], ["O", "8f", 0, 0.238, 0.0297], ["O", "8g", 0.2338, 0.9794, 0.25]], "relaxed_in": "r²SCAN", "starting_structure": "a calculated one from the Alexandria database"}, "values": {"host_band_gap_eV": 4.76, "stable_charges": [1, 0], "further_charges_may_be_stable": true, "transition_levels": [{"charges": "+1/0", "above_valence_band_eV": 3.71, "below_conduction_band_eV": 1.06}]}, "ground_state": {"method": "r²SCAN", "program": "our DFT code", "energy_above_hull_meV_per_atom": 0, "magnetic_order": "none"}, "notes_on_the_results": {"notes": ["VASP then ran HSE06 on two of the defect's structures and on the perfect cell, with the atoms held. Those are the states that were stable in r²SCAN or might become so, and the hybrid hasn't tested any other charge. The valence-band top is the perfect cell's highest level, moved by r²SCAN's step from its k-point to the true top, and the gap of 4.8 eV is HSE06's by our DFT code.", "As the Fermi level rises through the gap, the defect's charge goes from +1 to 0. (+1/0) lies 3.71 eV above the valence-band top and 1.06 eV below the conduction-band bottom. No negative state was found to be stable in the gap.", "Counting from the valence-band top, the study from r²SCAN's energies, in the same gap, has (+1/0) at 3.84 eV.", "At a charge of +1, it has 6 O at 1.76 to 1.82 Å, where Ga had 6 O at 1.96 to 2.00 Å. At a charge of 0, with one unpaired electron and 89% of the atoms' spin on one V, it has 6 O at 1.72 to 1.85 Å, where Ga had 6 O at 1.96 to 2.00 Å.", "At a charge of 0, HSE06 leaves a force of 2.0 eV/Å, net of any in the perfect cell, on an atom, so that state might gain up to some tenths of an eV by relaxing.", "At a charge of −1 the extra electrons spread widely from each of the search's usual starting structures that settled in PBEsol, whose conduction band lies too low. So four distorted starting structures were relaxed again at a k-point where that band lies 0.11 eV higher. None gave a settled structure with those electrons localised in the gap. A DX centre isn't ruled out."]}, "run_times": {"this_property": ["Our DFT code, r²SCAN single point (12 atoms, 60 k-points): 12 s on 4 vCPUs (Intel Xeon).", "Our DFT code, HSE06 single point with band energies (12 atoms, 45 k-points, bands at 3 k-points): 28 s on 16 vCPUs (AMD EPYC).", "Our DFT code, r²SCAN single point with band energies (12 atoms, 180 k-points, bands at 4 k-points): 15 s on 4 vCPUs (Intel Xeon).", "Our DFT code, r²SCAN DFPT Γ-point phonons, permittivity and Born charges with their ground state (12 atoms, 60 k-points, further k-points of its own for the field's response): 12 s on 16 vCPUs (AMD EPYC).", "pydefect, finite-size charge corrections, 8 runs: 2 to 4 s each on 4 vCPUs, summing to 23 s.", "Its runs, timed or not, include those on the perfect crystal, and the semilocal search for the defect's structures."]}}